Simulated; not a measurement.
{"formula": "Fr2Cu3CoF12", "space_group": "C2/m", "property": "magnetic ground state among collinear orders", "method": {"name": "r²SCAN+U (U = 2.3 eV on Co)", "program": "dft", "known_error": "On oxides and halides with a U in our tests, it told rightly whether a magnet has a net moment or is an antiferromagnet in 158 of 184, missed measured ordered moments by 0.3 μB on average, and gave an order to 10 of 11 that really have none."}, "notes": ["The moments are spins alone, and a site's is that within a sphere whose radius is about 0.4 of its atom's shortest bond.", "A label such as Cu2 counts that element's sites, in the structure's order.", "The values with spin–orbit coupling rest on a further run, with no atom moved and the spins started along c. All the others leave it out.", "The polarisation is averaged over about 0.1 eV.", "Nearly all the compounds of Fr from which the hull is built are copies of like elements' compounds, so a missing competing phase is likelier than usual.", "With a U, an order of the d orbitals can distort a crystal far more than it really does."], "caution": "Some of these results are doubtful; see the notes after them.", "structure": {"cell": {"a": 12.412, "b": 7.353, "c": 7.345, "beta": 125.25}, "sites": [["Fr", "4i", 0.3806, 0, 0.6335], ["Cu", "2a", 0, 0, 0], ["Cu", "4e", 0.25, 0.25, 0], ["Co", "2c", 0, 0, 0.5], ["F", "4i", 0.0763, 0, 0.3476], ["F", "4i", 0.3172, 0, 0.056], ["F", "8j", 0.1231, 0.1954, 0.6915], ["F", "8j", 0.125, 0.1858, 0.0667]], "relaxed_in": "r²SCAN+U (U = 2.3 eV on Co)", "starting_structure": "a guess, made by putting other elements into another crystal's structure, with its cell estimated from like compounds, by learned potentials and a fit to DFT's volumes"}, "values": {"magnetic_order": "ferrimagnetic", "kind_of_order_is_decided_in_this_method": true, "net_moment_μB_per_formula_unit": 2.0, "magnetisation_T": 0.085, "site_moments_μB": {"Cu2": -1.0, "Cu1": 0.79, "Co": 3.01, "F1": 0.15, "F2": -0.11}, "spin_polarisation_at_fermi_level_percent": 100, "whole_band_gap_of_the_insulating_spin_eV": 0.63, "with_spin_orbit": {"sizes_of_spin_moments_μB": {"Cu": {"from": 0.79, "to": 1.0}, "Co": 3.01}, "net_spin_moment_μB_per_formula_unit": 2.0}, "without_it_on_the_same_k_points": {"sizes_of_spin_moments_μB": {"Cu": {"from": 0.79, "to": 1.01}, "Co": 3.01}, "net_spin_moment_μB_per_formula_unit": 2.0}, "list_of_orders": [{"order": "parallel spins on Co with Cu2 opposed", "energy_meV_per_magnetic_atom": -75}, {"order": "parallel spins on Co with Cu2 and Cu1 opposed", "energy_meV_per_magnetic_atom": -26}, {"order": "parallel spins on Co with Cu1 opposed", "energy_meV_per_magnetic_atom": -21}, {"order": "spins opposed in all of the Co–Co pairs at 7.21 Å and none at 7.30 Å", "energy_meV_per_magnetic_atom": -13.7}, {"order": "parallel spins", "energy_meV_per_magnetic_atom": 0}]}, "ground_state": {"method": "r²SCAN+U", "program": "dft", "energy_above_hull_meV_per_atom": 0}, "notes_on_the_results": {"notes": ["By their coarse meshes of k-points, the list's energies can be several meV off.", "The crystal's relaxation began in space group R-3m with 18 atoms in the primitive cell, and didn't keep that symmetry.", "Spins are opposed in all of the Cu1–Cu2 pairs at 3.61 Å and in all of the Co–Cu2 pairs at 3.65 Å. The pairs that F bridges at over 140° are Co–F–Cu at 3.65 Å (140°), all opposed.", "This is the lowest state found from 44 collinear starts. The list's distances and energies, per Cu or Co atom, are from rougher runs with fewer k-points, on one structure close to the final one. With the two compared states relaxed and with the full k-points, the best other state whose large spins aren't parallel lies 20 meV per Cu or Co atom higher. The list leaves out further states, from +6.3 up.", "The electrons with a U may settle in several states, and this is the lowest that a search found in this cell. The orbitals with a U have less symmetry than the starting structure, and the atoms were free to follow.", "It is a half-metal, with its gap in the minority spin.", "The crystal comes out as a metal with its U, which suits insulators: a U favours moments, and an order of charges or orbitals that would open a gap can be missed."]}}